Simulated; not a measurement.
{"formula": "MgMnTe4", "space_group": "P2_1/c", "property": "magnetic ground state among collinear orders", "method": {"name": "r²SCAN+rVV10", "program": "dft", "known_error": "On insulators without a U in our tests, it told rightly whether a magnet has a net moment or is an antiferromagnet in 124 of 135, missed measured ordered moments by 0.4 μB on average, and gave an order to 9 of 22 that really have none. Its competing phases and elements may have used one too. Put on one zero, their energies agreed within 0.13 meV per atom in nine of ten, but about one magnetic run in fifty ended in another state."}, "notes": ["The moments are spins alone, and a site's is that within a sphere whose radius is about 0.4 of its atom's shortest bond.", "The values with spin–orbit coupling rest on a further run, with no atom moved and the spins started along c. All the others leave it out.", "Without a U, the gap in r²SCAN+rVV10 of a compound with moments on an open d shell can be several times too narrow."], "caution": "Some of these results are doubtful; see the notes after them.", "values": {"magnetic_order": "antiferromagnetic", "kind_of_order_is_decided_in_this_method": true, "net_moment_μB_per_formula_unit": 0.0, "site_moments_μB": {"Mn": [4.4, -4.4]}, "with_spin_orbit": {"sizes_of_spin_moments_μB": {"Mn": 4.39}}, "without_it_on_the_same_k_points": {"sizes_of_spin_moments_μB": {"Mn": 4.4}}, "list_of_orders": [{"order": "the ground state's order (spins opposed in all of the Mn–Mn pairs at 4.95 Å and none at 6.99 Å)", "energy_meV_per_magnetic_atom": -53}, {"order": "spins opposed in all of the Mn–Mn pairs at 4.95 Å and 1/3 at 6.99 Å", "energy_meV_per_magnetic_atom": -53}, {"order": "spins opposed in half of the Mn–Mn pairs at 4.95 Å and 2/3 at 6.99 Å", "energy_meV_per_magnetic_atom": -32}, {"order": "spins opposed in half of the Mn–Mn pairs at 4.95 Å and 1/3 at 6.99 Å", "energy_meV_per_magnetic_atom": -31}, {"order": "parallel spins", "energy_meV_per_magnetic_atom": 0}]}, "structure": {"cell": {"a": 6.989, "b": 6.975, "c": 6.969, "beta": 89.81}, "sites": [["Mg", "2a", 0, 0, 0], ["Mn", "2d", 0.5, 0, 0.5], ["Te", "4e", 0.1191, 0.1113, 0.3875], ["Te", "4e", 0.391, 0.6179, 0.3831]], "relaxed_in": "r²SCAN+rVV10", "starting_structure": "a calculated one from the Materials Project"}, "ground_state": {"method": "r²SCAN+rVV10", "program": "dft", "energy_above_hull_meV_per_atom": 6}, "notes_on_the_results": {"notes": ["By their coarse meshes of k-points, the list's energies can be several meV off.", "Spins are opposed in all of the Mn–Mn pairs at 4.93 Å and in none at 6.98 Å. The spins form alternating (010) layers, 3.5 Å apart.", "This is the lowest state found from ten collinear starts. The list's distances and energies, per Mn, are from rougher runs with fewer k-points, on the structure relaxed from parallel spins. With the two compared states relaxed and with the full k-points, this state lies 56 meV per Mn below parallel spins. The list leaves out further states, from −31 up. In the list, the state at 0 is a metal."]}}